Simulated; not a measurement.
{"formula": "YPdSn3", "space_group": "Cmmm", "property": "electric field gradients and quadrupole couplings", "method": {"name": "r²SCAN", "program": "our DFT code", "known_error": "In our tests on 74 crystals, 83 quadrupole couplings of various elements lay typically 10% from the measured ones, and within 25% four times in five, though small ones can be far off."}, "notes": ["The gradients are for atoms at rest. Vzz is the tensor's principal value of largest size. A coupling is the size of eQVzz/h, for the isotope's tabulated quadrupole moment Q (Stone, IAEA, INDC(NDS)-0833, 2021). A site's number counts its element's sites in the structure's order.", "Spin–orbit coupling is left out, which can move the gradients at and beside Sn. In our tests it moved some heavy elements' by next to nothing, and Bi's in Bi₂Se₃ by over half.", "The gradient at Pd is what is left of large parts that cancel. In our repeats of gradients over 0.3 × 10²¹ V/m² that passed our other checks, our DFT code's and VASP's sizes differed by over a quarter at 3 of 36 sites of Pd and 12 of 55 of Pt.", "The remaining notes are on the crystal's structure and ground state.", "r²SCAN puts grey tin, the reference for Sn, about 0.1 eV per atom too far below white tin, the metal (against the real difference in Mehl et al., arXiv:2010.07168). So a metal's formation energy can be about 0.1 eV too high for each Sn atom, as our fit to measured intermetallics also finds, with a wide scatter. That changes its energy above the hull only where elemental Sn is a competing phase."], "caution": "Some of these results are doubtful; see the notes after them.", "values": {"sites": {"Y": {"Vzz_1e21_V_per_m2": 1.52, "asymmetry": 0.51}, "Pd": {"Vzz_1e21_V_per_m2": -2.65, "asymmetry": 0.66, "Vzz_axis": "along b (towards a neighbouring Sn)", "isotope": "105Pd", "quadrupole_coupling_size_MHz": 42.3, "highest_NQR_line_MHz": 11.8}, "Sn1": {"Vzz_1e21_V_per_m2": 12.0, "asymmetry": 0.22}, "Sn2": {"Vzz_1e21_V_per_m2": 9.4, "asymmetry": 0.27}, "Sn3": {"Vzz_1e21_V_per_m2": 10.3, "asymmetry": 0.57}}}, "structure": {"cell": {"a": 4.544, "b": 24.497, "c": 4.439}, "sites": [["Y", "4i", 0, 0.1668, 0], ["Pd", "4j", 0, 0.3855, 0.5], ["Sn", "4i", 0, 0.4422, 0], ["Sn", "4j", 0, 0.0586, 0.5], ["Sn", "4j", 0, 0.2821, 0.5]], "relaxed_in": "r²SCAN", "starting_structure": "a guess, made by putting other elements into a known structure and scaling its cell"}, "ground_state": {"method": "r²SCAN", "program": "our DFT code", "energy_above_hull_meV_per_atom": 60, "magnetic_order": "none"}, "notes_on_the_results": {"notes": ["At Pd, a coarser mesh of k-points changes the gradient by 6%.", "By Löwdin's projections, Pd's d orbitals hold 9.36 electrons, and dxy + dx²−y² − (dxz + dyz)/2 − dz² is −0.02, with z along the axis of Vzz. These counts move charge from anions to cations, so they compare only between sites with like neighbours, and to about 0.03 electron. A positive imbalance makes Vzz more positive, but uneven p orbitals, which aren't counted, often outweigh it.", "At Y, Sn1, Sn2 and Sn3, a coarser mesh of k-points may change the gradient by up to a quarter, or by 0.04 × 10²¹ V/m² where it is small."]}, "run_times": {"this_property": ["Our DFT code, r²SCAN single point with electric field gradients, 2 runs (10 atoms): 30 s (800 k-points) and 34 s (1,600 k-points) on 16 vCPUs (Intel Xeon).", "Our DFT code, r²SCAN single point (10 atoms, 336 k-points): 1.8 min on 4 vCPUs (Intel Xeon).", "Together these used 24 vCPU-minutes."]}}